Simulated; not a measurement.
{"formula": "TlInSnBr6", "space_group": "P312", "property": "effective masses", "method": {"name": "r²SCAN+rVV10 without spin–orbit coupling or phonons, as the bare bands' conductivity masses, averaged over each edge's carriers at 300 K", "program": "The DFT code and BoltzTraP2 26.3.1", "known_error": "We have no test on bands as narrow as its holes', whose masses depend strongly on the functional, and whose real carriers often hop as small polarons, while in our tests the electrons' masses of 12 semiconductors were 8% off HSE06's."}, "notes": ["A carrier's mass is the harmonic mean over directions.", "The distance to the next band is the least at one k-point, among the states within 0.1 eV of the edge.", "Spin–orbit coupling on its heavy atoms can change the masses markedly.", "Coordinates of k are in the reciprocal axes of the conventional cell.", "The remaining notes are on the crystal's structure and ground state.", "Without spin–orbit coupling, the gap in r²SCAN+rVV10 of a halide of Tl or Pb is typically about 10% too narrow.", "With spin–orbit coupling a gap in r²SCAN+rVV10 is usually too narrow, so it needn't be nearer the real one than the gap without."], "structure": {"cell": {"a": 7.356, "c": 6.828}, "sites": [["Tl", "1a", 0, 0, 0], ["In", "1d", "1/3", "2/3", 0.5], ["Sn", "1f", "2/3", "1/3", 0.5], ["Br", "6l", 0.029, 0.381, 0.2663]], "relaxed_in": "r²SCAN+rVV10", "starting_structure": "a calculated one from the Alexandria database"}, "values": {"electron_mass_mₑ": 0.78, "electron_masses_by_direction_mₑ": {"in the ab plane": 0.83, "along c": 0.7}, "electron_density_of_states_mass_mₑ": 1.2, "effective_density_of_conduction_states_at_300_K_per_cm3": 3.3e+19, "conduction_bottom_at": "near k = (0.33, 0.33, 0.28)", "distance_to_the_next_conduction_band_eV": 1.47, "hole_mass_mₑ": 4.2, "hole_masses_by_direction_mₑ": {"in the ab plane": 4.1, "along c": 4.4}, "hole_density_of_states_mass_mₑ": 4.3, "effective_density_of_valence_states_at_300_K_per_cm3": 2.2e+20, "valence_top_at": "Γ", "distance_to_the_next_valence_band_eV": 0.82}, "ground_state": {"method": "r²SCAN+rVV10", "program": "dft", "energy_above_hull_meV_per_atom": 53, "magnetic_order": "none"}, "run_times": {"this_property": ["r²SCAN+rVV10 single point with band energies (9 atoms, 36 k-points, bands at 33 k-points): 21 s on 4 vCPUs (Intel Xeon).", "r²SCAN+rVV10 single point with band energies, 4 runs (9 atoms, 36 k-points): from 12 s (bands at 91 k-points) to 28 s (bands at 320 k-points) on 16 vCPUs (Intel Xeon), summing to 85 s.", "BoltzTraP2, band interpolation and Boltzmann transport (9 atoms, 2 bands, 266 irreducible k-points): 3 s on 4 vCPUs (AMD EPYC).", "Together these used 24 vCPU-minutes."]}}